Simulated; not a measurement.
{"series": "IrCp(CO)2* + O* → Ir(cyclo[CCHCHCHCH])(CO)2* + OH* (Cp is cyclopentadienyl, C5H5) on Ir(111)", "what_changes": "the layer that covers the face", "about": "These values are gathered from the members' own records, and the series may have further members that aren't given here. A pair of members is compared in the methods that have both. The methods disagree on it if two put it in opposite orders, each by more than any stated margin, and it's otherwise too close to tell if one is within that margin. Signs are counted likewise. A percentage is null where the mean size is within the margin. Agreement between methods doesn't show that they're right.", "quantities": [{"quantity": "the top above the reactants, in eV", "methods_and_checks": ["Plane-wave PAW DFT. rev-vdW-DF2 made the structures and vibrations, from starts that learned potentials proposed, and r²SCAN+rVV10, optB88-vdW and RPBE are single points on those structures. optB88-vdW is close kin to rev-vdW-DF2, so their agreement shows little. RPBE has no dispersion, so it binds large fragments too weakly, to the slab and to each other. A star marks what is adsorbed. Energies are electronic, with no zero-point energy unless they say so. PET-MAD ran with D3 dispersion. A covered cell keeps its whole layer, and no barrier to getting through that is counted. Against 15 barriers of small molecules on Ru, Rh, Ir and NiAl, derived from measurements (three are those of functionals that match molecular beams, one of them RPBE), the mean absolute error was 0.41 eV (46% of the mean size) in rev-vdW-DF2, 0.50 (55%) in r²SCAN+rVV10, 0.35 (39%) in optB88-vdW and 0.16 (18%) in RPBE. On average rev-vdW-DF2 put the 7 from the gas 0.56 eV (77%) too low, the 5 splittings on the surface 0.29 eV (31%) too low and the 3 recombinations 0.28 eV (22%) too high. In rev-vdW-DF2, 29 differences between them of over 0.2 eV (0.87 on average) were 58% off, and 86% had the right sign. So rev-vdW-DF2 missed our pass mark (0.2 eV and 25%, with differences under 50% off and 85% right in sign). RPBE met it. Trends between faces are barely tested. No measured case had a halogen, a precursor or a large ligand, or was on Mo or a silicide. That check is of clean faces. Among spectators only two values were checked, water's binding among O on Ru and CO's barrier to burning among O on Rh (with 0.44 of a layer, against the measured 0.5), and the mean absolute error was 0.18 eV (20% of the mean size) in rev-vdW-DF2, 0.33 (37%) in r²SCAN+rVV10, 0.18 (21%) in optB88-vdW and 0.27 (30%) in RPBE. These are too few for a pass."], "members": [{"member": "none", "rev-vdW-DF2": 1.3, "r²SCAN+rVV10": 1.42, "optB88-vdW": 1.27, "RPBE": 1.21}, {"member": "O*, 8 in the cell, or 5.0 a nm²", "note": "Its own record lists doubts.", "rev-vdW-DF2": 1.1, "r²SCAN+rVV10": 1.25, "optB88-vdW": 1.07, "RPBE": 0.94}, {"member": "O*, 12 in the cell, or 7.4 a nm²", "note": "Its own record lists doubts.", "rev-vdW-DF2": 1.8, "r²SCAN+rVV10": 1.79, "optB88-vdW": 1.83, "RPBE": 1.98}], "agreement": {"margin": 0.05, "all methods but RPBE": {"on_each_member's_sign": {"agree": 3, "disagree": 0}, "on_each_pair's_order": {"agree": 3, "disagree": 0}}, "all methods": {"on_each_member's_sign": {"agree": 3, "disagree": 0}, "on_each_pair's_order": {"agree": 3, "disagree": 0}}, "r²SCAN+rVV10 against rev-vdW-DF2": {"on_each_member's_sign": {"agree": 3, "disagree": 0}, "on_each_pair's_order": {"agree": 3, "disagree": 0}, "mean_difference": 0.0867, "mean_absolute_difference_as_percent_of_the_mean_size": 6.7, "mean_absolute_difference_in_changes_between_members_as_percent_of_their_mean_size": 22.9}, "optB88-vdW against rev-vdW-DF2": {"on_each_member's_sign": {"agree": 3, "disagree": 0}, "on_each_pair's_order": {"agree": 3, "disagree": 0}, "mean_difference": -0.01, "mean_absolute_difference_as_percent_of_the_mean_size": 2.1, "mean_absolute_difference_in_changes_between_members_as_percent_of_their_mean_size": 8.6}, "RPBE against rev-vdW-DF2": {"on_each_member's_sign": {"agree": 3, "disagree": 0}, "on_each_pair's_order": {"agree": 3, "disagree": 0}, "mean_difference": -0.0233, "mean_absolute_difference_as_percent_of_the_mean_size": 10.2, "mean_absolute_difference_in_changes_between_members_as_percent_of_their_mean_size": 48.6}}}]}